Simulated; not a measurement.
{"formula": "V2MnFe", "space_group": "P4/mmm", "property": "optical response and colour of a metal", "method": {"name": "r²SCAN", "program": "dft", "known_error": "In our tests on 21 metals, its reflectance near 633 nm missed the measured one by 4 percentage points in the median, but by 19 to 28 in copper, TiN and AuAl₂, and in an earlier test by 38 in VN."}, "notes": ["The spectrum is that of independent particles, without local fields or spin–orbit coupling. The free electrons' damping isn't calculated, but taken as 0.1 eV. The transitions between bands are smeared by 0.1 eV, and their lifetimes, which would smooth peaks and dips, are left out.", "A reflectance is a flat surface's at normal incidence, and the colour is that of its mirror reflection in daylight. They and ε are means over polarisations. The film is free-standing and has that mean ε, and the sunlight is AM1.5G. The sphere is far smaller than the wavelength, and a value for a range is a mean over photon energy. The dip is the lowest clear local minimum from 390 to 750 nm, and its place is only rough.", "These are the figures of the magnetic order that is given, and can change much with that order. The plasma energy and colour can be far off if the moments are false.", "The lowest plasmon is taken as the first energy at which ε₁ rises through zero with an ε₂ under 2, or under 5 if that zero is sharp. The strongest peak of energy loss can lie far higher. Over 8 eV ε₁ often grazes zero, so the plasmon can be many eV wide, and another zero could have counted. Its energy hasn't been tested against measurement.", "The remaining notes are on the crystal's structure and ground state.", "r²SCAN puts the magnetic metals Cr, Fe and Co too low in energy beside many of their compounds, so one that has been made can seem unstable, most of all where that element is among its competing phases.", "r²SCAN can give a metal moments that are too large, or that the real one lacks, and can choose the wrong order.", "r²SCAN's large moments on V made several metals' volumes over 5% too large in our tests."], "values": {"unscreened_plasma_energy_of_free_electrons_eV": 4.91, "least_unscreened_plasma_energy_over_polarisations_eV": 4.83, "polarisation_of_plasmon_and_onset": "none, as they are those of the mean ε", "lowest_plasmon_eV": 15.6, "interband_onset_eV": null, "reflectance_percent": {"450 nm": 51, "550 nm": 48, "633 nm": 48, "650 nm": 48}, "permittivity_at_633_nm": {"ε1": 5.3, "ε2": 18}, "dip_in_reflectance": {"wavelength_nm": 580, "reflectance_percent": 47}, "interband_ε2": {"0.5 eV": 36, "0.75 eV": 48, "1 eV": 34, "1.25 eV": 21, "1.5 eV": 17, "2 eV": 18, "3 eV": 21, "5 eV": 9.6}, "colour_CIELAB": {"L*": 75, "a*": 1, "b*": -3, "C*": 4}, "sunlight_absorbed_by_an_opaque_piece_percent": 44, "daylight_through_a_10_nm_film_percent": 24, "width_of_hyperbolic_range_eV": 0.0, "absorption_of_a_small_sphere_in_water_um2_per_um3": {"400 to 700 nm": 11, "700 to 1350 nm": 6.3}, "mean_interband_ε2_from_800_to_2500_nm": 32}, "structure": {"cell": {"a": 2.98, "c": 5.973}, "sites": [["V", "2g", 0, 0, 0.2538], ["Mn", "1c", 0.5, 0.5, 0], ["Fe", "1d", 0.5, 0.5, 0.5]], "relaxed_in": "r²SCAN", "starting_structure": "a calculated one from the Alexandria database"}, "ground_state": {"method": "r²SCAN", "program": "dft", "energy_above_hull_meV_per_atom": 15, "magnetic_order": "ferrimagnetic"}, "notes_on_the_results": {"notes": ["The free electrons' plasma energy is 4.91 eV (4.9 across c and 4.8 along c). The mean ε₁ first rises through zero at 1.49 eV, but with an ε₂ of 18 that is too damped to count as a plasmon. The lowest zero that is sharp, or has little loss, is the plasmon at 15.60 eV.", "Up to 8 eV, the mean ε₂ of the transitions between bands has local peaks of 48 at 0.7 eV, 22 at 3.2 eV and 5.2 at 7.4 eV. It is already over 1 at 0.3 eV, the lowest energy that is looked at, so no onset is given. A clear window, in which it stays under 1 just above the plasmon, is looked for only where the plasmon lies under 5 eV.", "At 633 nm, depending on the polarisation, it reflects 49% across c and 45% along c, a contrast of 4 points.", "The absorption of a small sphere of it in water has no strong, clear peak between 0.5 and 5 eV, but rises to 49 μm² per μm³ by 5 eV. The sphere's plasmon needs ε₁ near −3.5 and a small ε₂.", "From 1.45 eV to 1.61 eV, ε₁ is negative for one polarisation and positive for another. But to count as hyperbolic it has to be larger in size than ε₂ in both, and no such range is 0.05 eV wide. Within that stretch it comes nearest at 1.51 eV, where ε is 1.9 + 18i across c and −2.2 + 19i along c."]}, "run_times": {"this_property": ["r²SCAN single point with independent-particle optics (4 atoms, 3,872 k-points, 968-point k-mesh for the optics, 70 bands, k·p interpolation between the k-points, spin-polarised): 79 s on 4 vCPUs (AMD EPYC)."]}}